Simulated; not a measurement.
{"formula": "Ba12Ag5In", "space_group": "Immm", "property": "Bader charges", "method": {"name": "r²SCAN, with Bader's analysis of the density", "program": "our DFT code", "known_error": "In our tests on over 100 crystals, our DFT code's and VASP's mean charges of an element differed by 0.01 e in the median, and by about 0.3 e at most, in perchlorates, where our DFT code's match a calculation with all the electrons."}, "notes": ["Sites are numbered by element in the order of the structure's list, and are given only where an element's atoms differ by 0.05 e or more.", "A Bader charge is not an oxidation state: in a salt it's usually smaller, and in an alloy it also counts how the atoms share the space.", "Our own script averages the atoms' charges, and gives any maximum of the density on a bond between two like atoms of a non-metal or metalloid to those atoms.", "The remaining notes are on the crystal's structure and ground state.", "r²SCAN can give a metal moments that are too large, or that the real one lacks, and can choose the wrong order."], "caution": "Some of these results are doubtful; see the notes after them.", "structure": {"cell": {"a": 11.105, "b": 11.713, "c": 12.134}, "sites": [["Ba", "8l", 0, 0.1787, 0.2417], ["Ba", "8m", 0.3097, 0, 0.3381], ["Ba", "8n", 0.2785, 0.1734, 0], ["Ag", "2a", 0, 0, 0], ["Ag", "4g", 0, 0.3302, 0], ["Ag", "4j", 0.5, 0, 0.1173], ["In", "2c", 0.5, 0.5, 0]], "relaxed_in": "r²SCAN", "starting_structure": "a calculated one from the Alexandria database"}, "values": {"mean_charges_e": null}, "ground_state": {"method": "r²SCAN", "program": "our DFT code", "energy_above_hull_meV_per_atom": 13, "magnetic_order": "ferromagnetic", "kind_of_order_is_decided_in_this_method": false}, "notes_on_the_results": {"notes": ["A run for this analysis departs from the ground state's: a moment differs by 0.50 μB. So one of the two isn't converged, or they are in different states. For that reason its figures, which follow, don't count as the crystal's values.", "Bader charges, in e, as each element's mean: Ba +0.79, Ag −1.40 and In −2.19.", "The density has maxima away from the nuclei, whose 0.35 electrons per formula unit belong to no atom.", "Where an element's atoms differ, their charges by site are: Ba1 +0.67, Ba2 +0.84, Ba3 +0.87, Ag1 −1.70, Ag2 −1.33 and Ag3 −1.31.", "The atoms' regions have mean volumes, in Å³, of: Ba 40.7, Ag 44.4 and In 70.0.", "The remaining notes are on the crystal's structure and ground state.", "The magnetic order is undecided, since no order with opposed spins was tried."]}, "run_times": {"this_property": ["Our DFT code, r²SCAN single point with Bader charges, 2 runs (18 atoms, 108 k-points, spin-polarised): 3.0 to 6.5 min each on 16 vCPUs (Intel Xeon)."]}}